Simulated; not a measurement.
{"material": "amorphous SiO₂/largely crystalline HfO₂ with an oxide layer of 75% Zr and 25% Ga", "family": "dipole layers between amorphous silica and largely crystalline hafnia", "design": {"dopant": "Ga", "codopant": "Zr", "share": 75}, "added_cations_1e14_per_cm2": {"Ga": 1.81, "Zr": 5.44}, "method": "Learned potentials made this structure. NEP89 quenched the two films, and PET-MAD relaxed them, and then, with every mass set to 25 u, melted the middle of the stack at 5000 K, held it at 3200 K for 4.5 ps, cooled it to 1400 K in 9 ps and then to 100 K, and relaxed it. r²SCAN at 500 eV (PAW, Γ point, dipole correction) then relaxed it for up to 12 steps, towards 0.12 eV/Å. Atoms tagged 0 stayed where the potentials put them, and those tagged 2 moved as one body. The undoped stacks' and crystalline oxides' values were calculated beforehand in the DFT code, with the same PAW files. A threshold shift is the vacuum step of a blank, which is the same stack with a layer of HfO₂, less this stack's.", "check_against_measurements": "This method missed its check: for six elements, differences between mean shifts were 0.32 V off, where 0.25 was allowed and predicting no change gives 0.44. That supports a large change's direction, and not its size. The other quantities are unchecked. No measured shift was compared for Ga. No measured shift was compared for Zr.", "limits": "There is no silicon channel, gate metal or fixed charge, and the layer was put at the interface by hand. The potentials have no explicit long-range electrostatics. PET-MAD's energies favour large dipoles more than r²SCAN's do, so it probably exaggerates differences between layers. The slab's free faces can set its gap. The melt's height is fixed by an assumed volume for each oxide, which the added thickness mostly repeats.", "note": "This is one small glass. Its step scatters from glass to glass by 0.6 to 1.2 V, depending on the layer, so only the mean of many is a prediction. A state's shares are as the DFT code divides it among the atoms, and another division would give other shares.", "zero_of_the_shifts": "The blank only adds HfO₂ to HfO₂, which should shift nothing, yet its vacuum step lies 0.26 ± 0.05 V from that of the stack with no layer, for an unknown cause. So the zero of these shifts is unsure by about that much, and those from the blank were mostly more negative than the measured ones. This layer's mean shift is negative from the blank and positive from the stack with no layer, so the calculation doesn't show which way it moves a threshold.", "threshold_shift_of_all_cells_V": {"mean": -0.152, "standard_error": 0.068, "cells": 128, "mean_from_the_stack_with_no_layer": 0.113}, "r2SCAN": {"vacuum_step_hafnia_less_silica_eV": -0.853, "slab_gap_eV": 3.721, "highest_filled_state_shares": {"Si": 0.0, "O": 0.94, "Hf": 0.05, "Zr": 0.0, "Ga": 0.0}, "lowest_empty_state_shares": {"Si": 0.01, "O": 0.41, "Hf": 0.16, "Zr": 0.42, "Ga": 0.0}, "threshold_shift_V": -0.747, "largest_force_left_eV_per_angstrom": 0.107, "dopants": {"Ga": {"effective_coordination_number": 4.61, "oxygen_bond_angstrom": 1.926, "share_of_its_oxygens_on_Si": 0.0, "share_of_its_oxygens_on_Hf": 1.0}, "Zr": {"effective_coordination_number": 4.76, "oxygen_bond_angstrom": 2.039, "share_of_its_oxygens_on_Si": 0.27, "share_of_its_oxygens_on_Hf": 0.73}}, "Si_O_Si_bridges": 44, "oxygens_on_one_Si": 8, "O_O_bonds": 0}, "structure_from_the_learned_potentials": {"cell_angstrom": [10.5, 10.5, 29.0], "elements": "Si Si Si Si O Si O O O O O O O O Si O Si O O O O Si Si O Si O Si Si O Si O Si O O Si O O Si Si O Si O O O Si O Si O O O O O O O O Si O O O Si O O O O O O Si O O O Si O O O O Hf Hf Hf O O Hf O Hf O Hf O O Hf O O Hf Hf O O Hf Hf O O Hf Hf O O O O Hf O O Hf O Hf O O Hf O O O O O O O Hf O O O O Hf Hf O O O O O Hf Hf O O O O O O O O Hf Hf O Zr O O O O Ga Zr O O O Zr O Zr Zr O O Ga O O O Zr O", "tags": "10110101010010101001100110010000001010010001110011011111001011010101111012222222211112211112212111111122111221212121221211121121221112221212222211111111111111111111111", "positions_angstrom": [[5.739, 1.147, 10.885], [0.029, 0.477, 6.257], [3.337, 2.391, 11.691], [1.38, 1.097, 9.903], [0.359, 4.674, 5.618], [10.163, 3.61, 10.72], [9.82, 3.483, 7.64], [10.091, 3.825, 12.335], [0.684, 6.24, 7.827], [9.321, 6.347, 12.26], [0.181, 1.954, 5.605], [3.672, 9.9, 7.909], [10.199, 7.464, 10.045], [10.15, 7.222, 5.629], [4.924, 3.68, 9.516], [7.643, 7.976, 5.707], [10.313, 6.097, 9.175], [6.54, 6.491, 7.505], [8.519, 3.264, 5.337], [7.02, 0.536, 11.718], [3.029, 8.936, 10.46], [5.299, 6.483, 8.516], [2.772, 0.63, 7.308], [5.844, 8.38, 14.023], [8.536, 10.376, 11.419], [7.267, 3.893, 7.559], [9.726, 9.904, 8.778], [4.565, 7.379, 13.888], [4.418, 3.445, 8.008], [9.18, 8.419, 6.133], [9.658, 9.838, 5.457], [4.358, 3.107, 6.438], [4.987, 6.878, 5.426], [2.139, 1.494, 8.536], [9.25, 4.986, 13.175], [1.559, 10.446, 6.465], [5.142, 10.463, 9.983], [0.732, 6.16, 6.197], [6.57, 6.749, 5.916], [5.116, 7.957, 9.186], [3.713, 6.039, 6.089], [9.44, 8.628, 7.752], [3.912, 6.239, 7.693], [5.99, 2.487, 9.958], [4.201, 9.292, 9.369], [3.755, 7.441, 12.475], [8.556, 4.02, 8.514], [9.779, 0.637, 7.701], [2.664, 3.162, 12.905], [1.09, 7.964, 12.137], [2.232, 6.563, 5.696], [0.382, 2.268, 10.295], [5.476, 5.229, 9.568], [9.029, 8.918, 11.973], [8.671, 3.409, 10.022], [10.056, 7.678, 11.66], [7.074, 5.351, 5.266], [8.817, 5.601, 8.837], [7.908, 4.073, 13.441], [9.993, 3.36, 6.028], [0.432, 4.911, 10.113], [9.719, 2.823, 17.866], [3.708, 4.437, 5.741], [0.593, 10.162, 9.68], [3.584, 1.677, 6.349], [5.118, 5.902, 14.268], [7.146, 3.866, 5.934], [3.673, 3.489, 10.527], [2.474, 1.145, 11.084], [8.518, 10.193, 9.806], [2.628, 8.548, 12.009], [5.812, 2.971, 5.704], [7.934, 5.272, 19.887], [0.714, 6.515, 23.681], [7.718, 6.515, 23.674], [4.217, 10.396, 22.203], [5.966, 2.56, 23.304], [7.717, 10.398, 22.205], [5.967, 4.031, 21.911], [9.469, 6.56, 21.718], [9.466, 2.56, 23.311], [4.302, 5.501, 20.112], [0.126, 1.485, 16.432], [9.875, 8.233, 18.777], [2.583, 6.871, 16.504], [5.968, 6.559, 21.718], [9.468, 4.031, 21.92], [7.972, 4.173, 17.972], [4.766, 1.67, 12.082], [5.133, 8.045, 19.093], [4.712, 9.624, 18.132], [7.717, 5.146, 22.201], [7.713, 3.708, 23.731], [1.762, 0.814, 17.884], [0.717, 5.148, 22.207], [5.382, 1.784, 15.972], [6.84, 9.342, 17.443], [8.538, 8.389, 15.398], [5.818, 5.156, 15.977], [2.378, 1.637, 19.611], [9.659, 5.407, 17.729], [6.898, 3.298, 16.29], [2.464, 1.311, 21.721], [2.466, 9.284, 21.92], [9.524, 1.438, 19.569], [7.69, 2.635, 19.367], [6.006, 4.73, 18.297], [0.715, 10.398, 22.207], [5.969, 1.308, 21.721], [6.095, 6.461, 19.643], [2.463, 6.562, 21.723], [0.368, 5.477, 20.097], [4.217, 5.147, 22.202], [0.71, 0.054, 20.019], [4.218, 6.513, 23.677], [2.149, 5.646, 18.053], [9.466, 9.282, 21.915], [4.218, 3.706, 23.729], [4.218, 0.193, 19.872], [5.968, 9.28, 21.914], [5.908, 1.768, 19.726], [7.79, 0.134, 19.992], [2.382, 3.204, 18.285], [0.716, 1.266, 23.682], [1.114, 3.015, 15.778], [0.684, 4.293, 18.589], [2.467, 2.56, 23.307], [2.326, 5.502, 15.129], [7.715, 8.957, 23.731], [0.714, 8.958, 23.732], [4.276, 2.829, 19.764], [0.695, 7.689, 16.592], [0.867, 9.409, 17.922], [2.466, 7.81, 23.308], [4.217, 8.955, 23.731], [0.717, 3.708, 23.734], [1.054, 10.244, 15.793], [7.717, 1.265, 23.68], [4.467, 6.196, 17.039], [4.216, 1.264, 23.676], [2.467, 4.033, 21.918], [9.466, 1.311, 21.724], [5.967, 7.809, 23.304], [9.466, 7.809, 23.304], [9.304, 1.644, 15.007], [2.682, 3.595, 14.842], [2.861, 8.845, 17.59], [9.32, 1.004, 12.254], [3.575, 1.531, 15.003], [4.83, 10.096, 16.039], [8.166, 9.215, 18.785], [6.859, 9.405, 15.376], [4.355, 3.632, 16.193], [6.753, 0.907, 14.668], [2.734, 9.771, 13.081], [2.926, 10.09, 15.022], [9.812, 5.485, 14.601], [8.173, 2.035, 13.56], [3.892, 4.542, 18.443], [7.698, 7.726, 19.767], [5.513, 1.195, 17.852], [9.36, 6.684, 19.816], [9.6, 0.175, 17.86], [3.482, 8.004, 14.987], [7.539, 5.958, 16.571], [9.43, 6.738, 16.072], [0.622, 2.696, 19.989]]}, "structure_after_r2SCAN": {"cell_angstrom": [10.5, 10.5, 29.0], "elements": "Si Si Si Si O Si O O O O O O O O Si O Si O O O O Si Si O Si O Si Si O Si O Si O O Si O O Si Si O Si O O O Si O Si O O O O O O O O Si O O O Si O O O O O O Si O O O Si O O O O Hf Hf Hf O O Hf O Hf O Hf O O Hf O O Hf Hf O O Hf Hf O O Hf Hf O O O O Hf O O Hf O Hf O O Hf O O O O O O O Hf O O O O Hf Hf O O O O O Hf Hf O O O O O O O O Hf Hf O Zr O O O O Ga Zr O O O Zr O Zr Zr O O Ga O O O Zr O", "tags": "10110101010010101001100110010000001010010001110011011111001011010101111012222222211112211112212111111122111221212121221211121121221112221212222211111111111111111111111", "positions_angstrom": [[5.72, 1.134, 10.878], [0.029, 0.477, 6.257], [3.319, 2.34, 11.674], [1.379, 1.087, 9.898], [0.359, 4.674, 5.618], [10.17, 3.608, 10.713], [9.82, 3.483, 7.64], [10.075, 3.822, 12.323], [0.684, 6.24, 7.827], [9.29, 6.347, 12.238], [0.181, 1.954, 5.605], [3.672, 9.9, 7.909], [10.185, 7.473, 10.028], [10.15, 7.222, 5.629], [4.908, 3.676, 9.523], [7.643, 7.976, 5.707], [10.312, 6.099, 9.174], [6.54, 6.491, 7.505], [8.519, 3.264, 5.337], [7.004, 0.507, 11.683], [2.991, 8.87, 10.39], [5.299, 6.483, 8.516], [2.772, 0.63, 7.308], [5.915, 8.268, 13.774], [8.525, 10.369, 11.386], [7.267, 3.893, 7.559], [9.726, 9.904, 8.778], [4.642, 7.246, 13.708], [4.418, 3.445, 8.008], [9.18, 8.419, 6.133], [9.658, 9.838, 5.457], [4.358, 3.107, 6.438], [4.987, 6.878, 5.426], [2.139, 1.494, 8.536], [9.224, 4.985, 13.147], [1.559, 10.446, 6.465], [5.102, 10.449, 9.998], [0.732, 6.16, 6.197], [6.57, 6.749, 5.916], [5.137, 7.962, 9.17], [3.713, 6.039, 6.089], [9.44, 8.628, 7.752], [3.912, 6.239, 7.693], [5.975, 2.476, 9.955], [4.191, 9.273, 9.357], [3.771, 7.311, 12.326], [8.556, 4.02, 8.514], [9.779, 0.637, 7.701], [2.57, 3.035, 12.884], [1.093, 7.891, 12.112], [2.232, 6.563, 5.696], [0.419, 2.28, 10.304], [5.466, 5.223, 9.568], [9.04, 8.926, 11.956], [8.679, 3.398, 10.014], [10.046, 7.665, 11.646], [7.074, 5.351, 5.266], [8.817, 5.601, 8.837], [7.865, 4.093, 13.384], [9.993, 3.36, 6.028], [0.429, 4.917, 10.113], [9.702, 2.546, 17.714], [3.708, 4.437, 5.741], [0.58, 10.163, 9.683], [3.584, 1.677, 6.349], [5.227, 5.792, 14.112], [7.146, 3.866, 5.934], [3.655, 3.464, 10.532], [2.494, 1.079, 11.054], [8.495, 10.178, 9.776], [2.638, 8.439, 11.937], [5.812, 2.971, 5.704], [7.953, 4.993, 19.679], [0.75, 6.194, 23.472], [7.754, 6.194, 23.464], [4.253, 10.075, 21.994], [6.003, 2.24, 23.094], [7.753, 10.077, 21.996], [6.003, 3.71, 21.702], [9.505, 6.239, 21.509], [9.502, 2.239, 23.101], [4.332, 5.266, 19.911], [0.177, 1.292, 16.282], [9.773, 7.894, 18.36], [2.678, 6.666, 16.332], [6.004, 6.238, 21.509], [9.504, 3.71, 21.71], [8.004, 3.9, 17.808], [4.763, 1.662, 12.088], [5.18, 7.846, 18.954], [4.772, 9.402, 17.948], [7.754, 4.825, 21.991], [7.749, 3.387, 23.522], [1.819, 0.587, 17.684], [0.753, 4.827, 21.997], [5.405, 1.604, 15.811], [6.845, 9.111, 17.263], [8.585, 8.269, 15.303], [5.898, 4.995, 15.812], [2.436, 1.365, 19.433], [9.676, 5.12, 17.55], [6.953, 3.123, 16.044], [2.5, 0.99, 21.512], [2.502, 8.963, 21.71], [9.536, 1.155, 19.377], [7.726, 2.369, 19.212], [6.034, 4.419, 18.115], [0.751, 10.077, 21.997], [6.005, 0.987, 21.511], [6.11, 6.211, 19.426], [2.499, 6.241, 21.513], [0.406, 5.175, 19.854], [4.253, 4.826, 21.993], [0.738, -0.298, 19.78], [4.255, 6.192, 23.467], [2.19, 5.353, 17.784], [9.502, 8.962, 21.705], [4.254, 3.385, 23.52], [4.262, -0.048, 19.667], [6.004, 8.959, 21.705], [5.926, 1.558, 19.568], [7.837, -0.167, 19.781], [2.477, 2.937, 18.166], [0.752, 0.945, 23.472], [1.122, 2.986, 15.93], [0.734, 3.981, 18.332], [2.503, 2.239, 23.097], [2.441, 5.352, 14.908], [7.751, 8.636, 23.522], [0.75, 8.637, 23.523], [4.315, 2.602, 19.665], [0.814, 7.492, 16.404], [0.887, 9.194, 17.718], [2.502, 7.49, 23.098], [4.254, 8.634, 23.521], [0.753, 3.387, 23.524], [1.036, 10.047, 15.613], [7.753, 0.944, 23.471], [4.552, 6.009, 16.92], [4.252, 0.943, 23.466], [2.503, 3.712, 21.708], [9.502, 0.99, 21.515], [6.003, 7.488, 23.094], [9.502, 7.488, 23.095], [9.443, 1.683, 14.834], [2.656, 3.429, 14.825], [2.931, 8.695, 17.313], [9.309, 1.024, 12.172], [3.537, 1.357, 14.948], [4.912, 9.939, 15.843], [8.128, 8.895, 18.606], [6.899, 9.25, 15.18], [4.402, 3.47, 16.039], [6.856, 0.773, 14.56], [2.792, 9.647, 13.01], [2.95, 9.891, 14.957], [9.812, 5.426, 14.575], [8.181, 2.047, 13.507], [3.942, 4.291, 18.263], [7.737, 7.446, 19.66], [5.546, 1.015, 17.674], [9.384, 6.364, 19.599], [9.668, -0.04, 17.634], [3.589, 7.838, 14.84], [7.529, 5.85, 16.532], [9.458, 6.649, 16.084], [0.656, 2.384, 19.769]]}, "run_times": ["melt and quench of 2 cells with the learned potential PET-MAD, 64 runs (167 atoms): 3,161 to 8,061 s each on 4 vCPUs (AMD EPYC).", "r²SCAN relaxation, 128 runs (167 atoms): 102 to 1,540 s each on 16 vCPUs (AMD EPYC, Intel Xeon).", "HSE06 single point, 4 runs (167 atoms): 429 to 644 s each on 16 vCPUs (AMD EPYC)."]}